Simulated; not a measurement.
{"formula": "Gd2Si2O7", "space_group": "P2_1/c", "property": "refractive index and optical absorption", "method": {"name": "r²SCAN by independent particles, moved to HSE06's gap, without excitons, local fields, phonons or spin–orbit coupling", "program": "dft", "known_error": "We have no test on magnets, and in our tests on 54 other crystals with direct gaps over 1.2 eV, it missed the refractive index measured below the gap by 3% on average."}, "notes": ["In a magnet one shift for all transitions is crude, and those within an ion's own shell, which colour many such crystals, are missing. r²SCAN misplaces the f levels of Gd, so the transitions from or to them are unreliable.", "The onsets share the error of HSE06's gap. In our tests on 19 crystals other than halides to which it gave over 6 eV, HSE06 missed the measured gap, mostly an edge of absorption, by 0.65 eV on average, and was usually too narrow.", "Coordinates of k are in the reciprocal axes of the conventional cell.", "The remaining notes are on the crystal's structure and ground state.", "A crystal with this formula and space group has been made, but this one began from another, predicted structure, and needn't have the same arrangement of atoms.", "The gap in r²SCAN is typically 20 to 30% too narrow, by our tests.", "r²SCAN can choose the wrong magnetic order, or give one to a crystal that really has none."], "caution": "The crystal's structure or ground state is in some doubt; see the notes after the results.", "structure": {"cell": {"a": 4.71, "b": 11.03, "c": 5.668, "beta": 95.92}, "sites": [["Gd", "4e", 0.3861, 0.1499, 0.5933], ["Si", "4e", 0.1397, 0.6111, 0.3587], ["O", "2a", 0, 0, 0], ["O", "4e", 0.1177, 0.1999, 0.2468], ["O", "4e", 0.2922, 0.5526, 0.1379], ["O", "4e", 0.3741, 0.6815, 0.5389]], "relaxed_in": "r²SCAN", "starting_structure": "a calculated one from the Open Quantum Materials Database"}, "values": {"refractive_index_at_long_wavelengths": 1.74, "electronic_permittivity": 3.02, "refractive_index_at_589_nm": 1.76, "refractive_index_at_589_nm_by_polarisation": {"at 9° from a": 1.72, "nearly perpendicular to the ab plane": 1.77, "along b": 1.77}, "birefringence_at_long_wavelengths": 0.052, "birefringence_at_589_nm": 0.054, "abbe_number": 64, "onset_of_direct_absorption_at_1_per_μm_eV": 6.7, "onset_above_band_gap_eV": 0.21, "onset_of_direct_absorption_at_10_per_μm_eV": 6.92, "direct_absorption_at_589_nm_per_μm": 0, "efficiency_of_an_ideal_solar_cell_0.5_μm_thick_by_direct_absorption_percent": 0.0}, "ground_state": {"method": "r²SCAN", "program": "dft", "energy_above_hull_meV_per_atom": 9, "magnetic_order": "antiferromagnetic"}, "notes_on_the_results": {"notes": ["Every transition is moved up by 1.54 eV, which makes the least direct gap 6.57 eV, as in HSE06. The band gap in HSE06 is 6.48 eV, and without phonons nothing is absorbed between the two.", "The transition across r²SCAN's least direct gap, at the zone-boundary point k = (0.5, 0, 0), is forbidden or nearly so: its Kane energy 2|p|²/m is under 0.01 eV. The first transition at that point whose mean Kane energy is 1 eV or more lies 2.05 eV higher.", "The polarisations' onsets lie close together: their spread, from where one reaches 1 per μm to where all do, is 0.04 eV.", "Up to 14 eV, the mean ε₂, smoothed, has peaks of 0.74 at 7.1 eV, 2.7 at 8.6 eV and 4.3 at 11.7 eV.", "The remaining notes are on the crystal's structure and ground state.", "The crystal lies 9 meV per atom above another structure of this formula, a measured one (COD 8103805) in space group P-1."]}, "run_times": {"this_property": ["HSE06 single point with band energies (22 atoms, 24 k-points, bands at 4 k-points, spin-polarised): 78 s on 16 vCPUs (AMD EPYC).", "r²SCAN single point with independent-particle optics, 2 runs (22 atoms, 144 k-points, spin-polarised): 1.8 min (1 k-point for the optics, 89 empty bands) and 18 min (112 empty bands) on 16 vCPUs (AMD EPYC).", "Together these used 5.7 vCPU-hours."]}}